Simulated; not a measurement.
{"formula": "Cs2PuCl6", "space_group": "P-3m1", "property": "refractive index and optical absorption", "method": {"name": "r²SCAN+rVV10 by independent particles, moved to HSE06's gap, without excitons, local fields, phonons or spin–orbit coupling", "program": "dft", "known_error": "We have no test on magnets, and in our tests on 54 other crystals with direct gaps over 1.2 eV, it missed the refractive index measured below the gap by 3% on average."}, "notes": ["Spin–orbit coupling, which is left out, splits a partly filled f shell, and may change the gap and this spectrum markedly.", "The onsets share the error of HSE06's gap. We have no test on such magnets, and in our tests on four magnetic dioxides of actinides HSE06 missed the measured gap by 0.3 eV on average.", "The remaining notes are on the crystal's structure and ground state.", "A partly filled 5f shell has several states in r²SCAN, and a calculation can end in one that is up to 0.1 eV per atom above the lowest, with another gap and another ranking of the magnetic orders.", "r²SCAN puts the filled 5f levels of plutonium too high and the empty ones too low, so the real gap may be much wider than r²SCAN's, as it was by 1.5 to 2 eV in our tests of three dioxides.", "r²SCAN+rVV10 can choose the wrong magnetic order, or give one to a crystal that really has none."], "caution": "Some of these results are doubtful; see the notes after them.", "values": {"refractive_index_at_long_wavelengths": 1.77, "electronic_permittivity": 3.13, "refractive_index_at_589_nm": 1.81, "refractive_index_at_589_nm_by_polarisation": {"across c": 1.83, "along c": 1.78}, "birefringence_at_long_wavelengths": 0.047, "birefringence_at_589_nm": 0.06, "abbe_number": null, "onset_of_direct_absorption_at_1_per_μm_eV": 2.83, "onset_above_band_gap_eV": 0.14, "onset_of_direct_absorption_at_10_per_μm_eV": 4.98, "direct_absorption_at_589_nm_per_μm": 0, "efficiency_of_an_ideal_solar_cell_0.5_μm_thick_by_direct_absorption_percent": 4.9}, "measured": ["Measured: refractive index 1.728 (at 589 nm, middle principal value).", "Measured: refractive index 1.699 (at 589 nm, least principal value)."], "structure": {"cell": {"a": 7.413, "c": 5.943}, "sites": [["Cs", "2d", "1/3", "2/3", 0.2638], ["Pu", "1a", 0, 0, 0], ["Cl", "6i", 0.1691, 0.8309, 0.7602]], "relaxed_in": "r²SCAN+rVV10", "starting_structure": "a measured one from the Crystallography Open Database"}, "ground_state": {"method": "r²SCAN+rVV10", "program": "dft", "energy_above_hull_meV_per_atom": 0, "magnetic_order": "ferromagnetic", "kind_of_order_is_decided_in_this_method": false}, "notes_on_the_results": {"notes": ["Every transition is moved up by 1.49 eV, which makes the least direct gap 2.71 eV, as in HSE06. That is also its band gap, to within 0.02 eV.", "The transition across r²SCAN+rVV10's least direct gap, at L, is forbidden or nearly so: its Kane energy 2|p|²/m is under 0.01 eV. No transition at that point up to 3.0 eV higher has a mean Kane energy of 1 eV.", "Some polarisation reaches 1 per μm at 2.81 eV, and at 3.70 eV all of them do, a spread of 0.89 eV. By axis, it is first reached at 2.82 eV across c and 3.54 eV along c. In between, the strongest absorption falls back to 0.73 per μm, at 2.94 eV.", "Up to 10 eV, the mean ε₂, smoothed, has peaks of 0.60 at 4.0 eV, 2.0 at 5.8 eV, 2.3 at 7.1 eV and 2.4 at 8.5 eV.", "The mean index rises by 0.0393 from 656 to 486 nm, for an Abbe number of 20.7, which doesn't count, since the crystal absorbs at or near those wavelengths.", "Sunlight (AM1.5G) offers 4.0 mA/cm² above the band gap of 2.70 eV, of which a film 500 nm thick on a mirror, with no reflection at its front, absorbs 2.2. With only the radiative loss of a perfect absorber with that gap, a film's efficiency would be 4.9%. That is as uncertain as the absorption near the edge.", "The shift exceeds the gap that it corrects, so the strength of the absorption near the edge is uncertain. Where that absorption is strong, the index is uncertain too, even at long wavelengths. In a magnet one shift for all transitions is crude, and those within an ion's own shell, which colour many such crystals, are missing. Its magnetic order, with its orbitals, has less symmetry than the given structure, and so adds to any difference between polarisations. Domains, or warmth, would average that part out. With Pu, spin–orbit coupling could lower the edge by anything from almost nothing to about 1.2 eV, depending on which states form it. If p, d or f levels of Pu form a band edge, spin–orbit coupling mixes them, which can brighten a weak or forbidden transition, though not one that parity forbids, and can shrink the spread between polarisations. r²SCAN+rVV10 misplaces the f levels of Pu, so the transitions from or to them are unreliable.", "The order of its spins splits polarisations that the given structure makes alike, so the spread of the onsets is unsure, and the birefringence may owe something to that order.", "The remaining notes are on the crystal's structure and ground state.", "The ground state's moments on plutonium are the spins alone, without the orbital moments that spin–orbit coupling brings. The real moments on plutonium, and their order, may be quite different, or they may vanish.", "The magnetic order is undecided, since an order that lay near or below parallel spins in rougher runs has no final run on this structure.", "A distortion to a lower symmetry strains the crystal by up to 0.6% and shifts atoms by up to 0.02 Å, which is averaged out in the structure that is given."]}, "run_times": {"this_property": ["HSE06 single point with band energies, 2 runs (9 atoms, 36 k-points, bands at 3 k-points, spin-polarised): 6.9 to 7.0 min each on 16 vCPUs (AMD EPYC).", "PBEsol+U single point, 2 runs (9 atoms, 9 k-points, spin-polarised): 7 to 8 s each on 4 vCPUs (AMD EPYC).", "PBEsol+U search for the lowest filling of the orbitals (9 atoms, 9 k-points, spin-polarised, light settings): 52 s on 4 vCPUs (AMD EPYC).", "r²SCAN+rVV10 single point with independent-particle optics, 2 runs (9 atoms, 150 k-points, spin-polarised): 66 s (1 k-point for the optics, 27 empty bands) and 4.5 min (62 empty bands) on 16 vCPUs (AMD EPYC).", "Together these used 5.3 vCPU-hours."]}}